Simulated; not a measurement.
{"series": "Core levels after adsorption of HfF4 on Si(100)", "what_changes": "how the surface is ended", "about": "These values are gathered from the members' own records, and the series may have further members that aren't given here. A pair of members is compared in the methods that have both. The methods disagree on it if two put it in opposite orders, each by more than any stated margin, and it's otherwise too close to tell if one is within that margin. Signs are counted likewise. A percentage is null where the mean size is within the margin. Agreement between methods doesn't show that they're right.", "quantities": [{"quantity": "Hf 4f7/2 binding energy from the clean face's vacuum level, in eV", "methods_and_checks": ["Plane-wave PAW DFT in VASP 6.6.1, as the difference of total energies with and without a core hole, corrected on a surface for the hole's periodic images. Each functional takes the same structure, which r²SCAN+rVV10 in our DFT code relaxed, mostly from a learned potential's proposal. Each element's binding energies are tied to one measured line, so the functionals' agreement on their size shows little, and it's their changes between members that test them. The runs have a frozen core, and on our test molecules r²SCAN's 2p shifts of Al, Si, P and S were on average 6 to 7% larger than all-electron PySCF's, by up to 0.6 eV, and some metals' were off by as large a share or more. A small shift whose initial- and final-state parts nearly cancel can be off by a larger one. A member with unlike atoms of an element gives the sort that its note names. Unless the quantity names an element, that atom can be of another element from one member to the next, as the one that binds comes first. Outside metals each face has its own zero, its vacuum level, so a change of binding energy between faces includes that of their potentials, and spectra wouldn't show it as it stands. Members can differ in their site and coverage, and their own records have the known errors."], "members": [{"member": "Si(100)-(2×1), with one Cl on each dimer atom", "note": "4f7/2 of Hf in HfF4, bonded to 4 F, and to 2 Cl of the surface; its own record has a doubt; its sort is unchecked against measurements. Its energy was slow to settle, probably as electrons drifted into a level that the hole pulls down, so every functional's value may include some or all of that transfer.", "r²SCAN": 22.96, "HSE06": 23.02, "PBEsol": 22.51}, {"member": "Si(100)-(2×1), with one OH and one H on each dimer, and every OH on the same side of the row", "note": "4f7/2 of Hf in HfF4, bonded to 4 F, and to 2 O of the surface; its own record has a doubt; its sort is unchecked against measurements. Its energy was slow to settle, probably as electrons drifted into a level that the hole pulls down, so every functional's value may include some or all of that transfer.", "r²SCAN": 21.87, "HSE06": 21.92, "PBEsol": 21.45}], "agreement": {"margin": 0.1, "all methods": {"on_each_member's_sign": {"agree": 2, "disagree": 0}, "on_each_pair's_order": {"agree": 1, "disagree": 0}}, "HSE06 against r²SCAN": {"on_each_member's_sign": {"agree": 2, "disagree": 0}, "on_each_pair's_order": {"agree": 1, "disagree": 0}, "mean_difference": 0.055, "mean_absolute_difference_as_percent_of_the_mean_size": 0.2, "mean_absolute_difference_in_changes_between_members_as_percent_of_their_mean_size": 0.9}, "PBEsol against r²SCAN": {"on_each_member's_sign": {"agree": 2, "disagree": 0}, "on_each_pair's_order": {"agree": 1, "disagree": 0}, "mean_difference": -0.435, "mean_absolute_difference_as_percent_of_the_mean_size": 1.9, "mean_absolute_difference_in_changes_between_members_as_percent_of_their_mean_size": 2.8}}}, {"quantity": "shift from free HfF4's Hf bonded to 4 F, in eV", "methods_and_checks": ["Plane-wave PAW DFT in VASP 6.6.1, as the difference of total energies with and without a core hole, corrected on a surface for the hole's periodic images. Each functional takes the same structure, which r²SCAN+rVV10 in our DFT code relaxed, mostly from a learned potential's proposal. Each element's binding energies are tied to one measured line, so the functionals' agreement on their size shows little, and it's their changes between members that test them. The runs have a frozen core, and on our test molecules r²SCAN's 2p shifts of Al, Si, P and S were on average 6 to 7% larger than all-electron PySCF's, by up to 0.6 eV, and some metals' were off by as large a share or more. A small shift whose initial- and final-state parts nearly cancel can be off by a larger one. A member with unlike atoms of an element gives the sort that its note names. Unless the quantity names an element, that atom can be of another element from one member to the next, as the one that binds comes first. Outside metals each face has its own zero, its vacuum level, so a change of binding energy between faces includes that of their potentials, and spectra wouldn't show it as it stands. Members can differ in their site and coverage, and their own records have the known errors."], "members": [{"member": "Si(100)-(2×1), with one Cl on each dimer atom", "note": "4f7/2 of Hf in HfF4, bonded to 4 F, and to 2 Cl of the surface; counted from free HfF4's Hf bonded to 4 F; its own record has a doubt; its sort is unchecked against measurements. Its energy was slow to settle, probably as electrons drifted into a level that the hole pulls down, so every functional's value may include some or all of that transfer.", "r²SCAN": -2.25, "HSE06": -2.26, "PBEsol": -2.34}, {"member": "Si(100)-(2×1), with one OH and one H on each dimer, and every OH on the same side of the row", "note": "4f7/2 of Hf in HfF4, bonded to 4 F, and to 2 O of the surface; counted from free HfF4's Hf bonded to 4 F; its own record has a doubt; its sort is unchecked against measurements. Its energy was slow to settle, probably as electrons drifted into a level that the hole pulls down, so every functional's value may include some or all of that transfer.", "r²SCAN": -3.34, "HSE06": -3.36, "PBEsol": -3.41}], "agreement": {"margin": 0.1, "all methods": {"on_each_member's_sign": {"agree": 2, "disagree": 0}, "on_each_pair's_order": {"agree": 1, "disagree": 0}}, "HSE06 against r²SCAN": {"on_each_member's_sign": {"agree": 2, "disagree": 0}, "on_each_pair's_order": {"agree": 1, "disagree": 0}, "mean_difference": -0.015, "mean_absolute_difference_as_percent_of_the_mean_size": 0.5, "mean_absolute_difference_in_changes_between_members_as_percent_of_their_mean_size": 0.9}, "PBEsol against r²SCAN": {"on_each_member's_sign": {"agree": 2, "disagree": 0}, "on_each_pair's_order": {"agree": 1, "disagree": 0}, "mean_difference": -0.08, "mean_absolute_difference_as_percent_of_the_mean_size": 2.9, "mean_absolute_difference_in_changes_between_members_as_percent_of_their_mean_size": 1.8}}}, {"quantity": "F 1s binding energy from the clean face's vacuum level, in eV", "methods_and_checks": ["Plane-wave PAW DFT in VASP 6.6.1, as the difference of total energies with and without a core hole, corrected on a surface for the hole's periodic images. Each functional takes the same structure, which r²SCAN+rVV10 in our DFT code relaxed, mostly from a learned potential's proposal. Each element's binding energies are tied to one measured line, so the functionals' agreement on their size shows little, and it's their changes between members that test them. The runs have a frozen core, and on our test molecules r²SCAN's 2p shifts of Al, Si, P and S were on average 6 to 7% larger than all-electron PySCF's, by up to 0.6 eV, and some metals' were off by as large a share or more. A small shift whose initial- and final-state parts nearly cancel can be off by a larger one. A member with unlike atoms of an element gives the sort that its note names. Unless the quantity names an element, that atom can be of another element from one member to the next, as the one that binds comes first. Outside metals each face has its own zero, its vacuum level, so a change of binding energy between faces includes that of their potentials, and spectra wouldn't show it as it stands. Members can differ in their site and coverage, and their own records have the known errors."], "members": [{"member": "Si(100)-(2×1), with one Cl on each dimer atom", "note": "1s of F in HfF4, bonded to Hf; the mean of 3 at 690.45 and 1 at 690.09 in r²SCAN; its sort is unchecked against measurements", "r²SCAN": 690.36, "HSE06": 690.33, "PBEsol": 690.32}, {"member": "Si(100)-(2×1), with one OH and one H on each dimer, and every OH on the same side of the row", "note": "1s of F in HfF4, bonded to Hf; its sort is unchecked against measurements", "r²SCAN": 689.41, "HSE06": 689.38, "PBEsol": 689.41}], "agreement": {"margin": 0.1, "all methods": {"on_each_member's_sign": {"agree": 2, "disagree": 0}, "on_each_pair's_order": {"agree": 1, "disagree": 0}}, "HSE06 against r²SCAN": {"on_each_member's_sign": {"agree": 2, "disagree": 0}, "on_each_pair's_order": {"agree": 1, "disagree": 0}, "mean_difference": -0.03, "mean_absolute_difference_as_percent_of_the_mean_size": 0.0, "mean_absolute_difference_in_changes_between_members_as_percent_of_their_mean_size": 0.0}, "PBEsol against r²SCAN": {"on_each_member's_sign": {"agree": 2, "disagree": 0}, "on_each_pair's_order": {"agree": 1, "disagree": 0}, "mean_difference": -0.02, "mean_absolute_difference_as_percent_of_the_mean_size": 0.0, "mean_absolute_difference_in_changes_between_members_as_percent_of_their_mean_size": 4.2}}}, {"quantity": "shift from free HfF4's F bonded to Hf, in eV", "methods_and_checks": ["Plane-wave PAW DFT in VASP 6.6.1, as the difference of total energies with and without a core hole, corrected on a surface for the hole's periodic images. Each functional takes the same structure, which r²SCAN+rVV10 in our DFT code relaxed, mostly from a learned potential's proposal. Each element's binding energies are tied to one measured line, so the functionals' agreement on their size shows little, and it's their changes between members that test them. The runs have a frozen core, and on our test molecules r²SCAN's 2p shifts of Al, Si, P and S were on average 6 to 7% larger than all-electron PySCF's, by up to 0.6 eV, and some metals' were off by as large a share or more. A small shift whose initial- and final-state parts nearly cancel can be off by a larger one. A member with unlike atoms of an element gives the sort that its note names. Unless the quantity names an element, that atom can be of another element from one member to the next, as the one that binds comes first. Outside metals each face has its own zero, its vacuum level, so a change of binding energy between faces includes that of their potentials, and spectra wouldn't show it as it stands. Members can differ in their site and coverage, and their own records have the known errors."], "members": [{"member": "Si(100)-(2×1), with one Cl on each dimer atom", "note": "1s of F in HfF4, bonded to Hf; the mean of 3 at -2.15 and 1 at -2.51 in r²SCAN; counted from free HfF4's F bonded to Hf; its sort is unchecked against measurements", "r²SCAN": -2.24, "HSE06": -2.27, "PBEsol": -2.3}, {"member": "Si(100)-(2×1), with one OH and one H on each dimer, and every OH on the same side of the row", "note": "1s of F in HfF4, bonded to Hf; counted from free HfF4's F bonded to Hf; its sort is unchecked against measurements", "r²SCAN": -3.18, "HSE06": -3.22, "PBEsol": -3.21}], "agreement": {"margin": 0.1, "all methods": {"on_each_member's_sign": {"agree": 2, "disagree": 0}, "on_each_pair's_order": {"agree": 1, "disagree": 0}}, "HSE06 against r²SCAN": {"on_each_member's_sign": {"agree": 2, "disagree": 0}, "on_each_pair's_order": {"agree": 1, "disagree": 0}, "mean_difference": -0.035, "mean_absolute_difference_as_percent_of_the_mean_size": 1.3, "mean_absolute_difference_in_changes_between_members_as_percent_of_their_mean_size": 1.1}, "PBEsol against r²SCAN": {"on_each_member's_sign": {"agree": 2, "disagree": 0}, "on_each_pair's_order": {"agree": 1, "disagree": 0}, "mean_difference": -0.045, "mean_absolute_difference_as_percent_of_the_mean_size": 1.7, "mean_absolute_difference_in_changes_between_members_as_percent_of_their_mean_size": 3.2}}}]}